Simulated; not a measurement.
{"formula": "LiMnPO4·H2O", "space_group": "Pna2_1", "property": "magnetic ground state among collinear orders", "method": {"name": "r²SCAN+U (U = 1.7 eV on Mn)", "program": "dft", "known_error": "On oxides and halides with a U in our tests, it told rightly whether a magnet has a net moment or is an antiferromagnet in 158 of 184, missed measured ordered moments by 0.3 μB on average, and gave an order to 10 of 11 that really have none. Its competing phases and elements may have used any of our builds. Put on one zero, their energies agreed within 0.13 meV per atom in nine of ten, but about one magnetic run in fifty ended in another state."}, "notes": ["The moments are spins alone, and a site's is that within a sphere whose radius is about 0.4 of its atom's shortest bond.", "In our tests on oxides of divalent Mn or Ni, the gap in r²SCAN with a U was mostly too narrow, by up to 1.8 eV."], "caution": "Some of these results are doubtful; see the notes after them.", "values": {"magnetic_order": "antiferromagnetic", "kind_of_order_is_decided_in_this_method": true, "net_moment_μB_per_formula_unit": 0.0, "site_moments_μB": {"Mn": [4.06, -4.06]}, "list_of_orders": [{"order": "the ground state's order (spins opposed in half of the Mn–Mn pairs at 4.15 Å, half at 5.59 Å and all at 5.95 Å)", "energy_meV_per_magnetic_atom": -2.3}, {"order": "spins opposed in half of the Mn–Mn pairs at 4.15 Å, half at 5.59 Å and half at 5.95 Å", "energy_meV_per_magnetic_atom": -2.0}, {"order": "spins opposed in half of the Mn–Mn pairs at 4.15 Å, half at 5.59 Å and none at 5.95 Å", "energy_meV_per_magnetic_atom": -1.7}, {"order": "spins opposed in all of the Mn–Mn pairs at 4.15 Å, none at 5.59 Å and all at 5.95 Å", "energy_meV_per_magnetic_atom": -0.9}, {"order": "parallel spins", "energy_meV_per_magnetic_atom": 0}]}, "structure": {"cell": {"a": 11.197, "b": 7.997, "c": 5.039}, "sites": [["Li", "4a", 0.1933, 0.1869, 0], ["Mn", "4a", 0.1171, 0.3751, 0.4966], ["H", "4a", -0.0213, 1.0041, 0.5985], ["H", "4a", 0.022, 0.825, 0.5727], ["P", "4a", 0.1671, 0.594, 0.9959], ["O", "4a", 0.0274, 0.0927, 0.9825], ["O", "4a", 0.0533, 0.6887, 0.9147], ["O", "4a", 0.1596, 0.4129, 0.8876], ["O", "4a", 0.1799, 0.5845, 0.3006], ["O", "4a", 0.2239, 0.1828, 0.3757]], "relaxed_in": "r²SCAN+U (U = 1.7 eV on Mn)", "starting_structure": "a calculated one from the Materials Project"}, "ground_state": {"method": "r²SCAN+U", "program": "dft", "energy_above_hull_meV_per_atom": 33}, "notes_on_the_results": {"notes": ["By their coarse meshes of k-points, the list's energies can be several meV off.", "Another structure of this formula, one from the Materials Project in space group Pca2_1, lies 20 meV per atom below the crystal.", "Spins are opposed in half of the Mn–Mn pairs at 4.15 Å and in all at 5.04 Å.", "This is the lowest state found from 12 collinear starts. The list's distances and energies, per Mn, are from rougher runs with fewer k-points, on the structure relaxed from parallel spins. With the full k-points, and relaxed only where that promised a gain, this state lies 2.3 meV per Mn below parallel spins. Relaxing this order promised next to no gain, so its structure is the one to which the parallel start relaxed. The list leaves out further states, from −0.8 up."]}}